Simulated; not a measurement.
{"formula": "Pb2IrBr8", "space_group": "P-1", "property": "refractive index and optical absorption", "method": {"name": "r²SCAN+rVV10 by independent particles, moved to HSE06's gap, without excitons, local fields, phonons or spin–orbit coupling", "program": "The DFT code (and the DFT code for the ground state's spin–orbit coupling)", "known_error": "We have no test on magnets, and in our tests on 54 other crystals with direct gaps over 1.2 eV, it missed the refractive index measured below the gap by 3% on average."}, "notes": ["Spin–orbit coupling, which is left out, may change the gap and this spectrum.", "The onsets share the error of HSE06's gap. We have no test on such magnets, and in our tests on 44 magnetic insulators of 3d metals HSE06 missed the measured gap by 0.7 eV on average.", "The remaining notes are on the crystal's structure and ground state.", "The ground state's two gaps alone don't show whether spin–orbit coupling has inverted the bands.", "Without spin–orbit coupling, the gap in r²SCAN+rVV10 of a compound of Pb, Bi or Po can be far wider than the real one, as it is in PbTe and Bi₂Te₃.", "r²SCAN+rVV10 can choose the wrong magnetic order, or give one to a crystal that really has none."], "caution": "Some of these results are doubtful; see the notes after them.", "structure": {"cell": {"a": 6.893, "b": 7.39, "c": 7.748, "alpha": 86.61, "beta": 64.8, "gamma": 87.96}, "sites": [["Pb", "2i", 0.2113, 0.5384, 0.7386], ["Ir", "1a", 0, 0, 0], ["Br", "2i", 0.18, 0.9267, 0.6549], ["Br", "2i", 0.182, 0.7456, 0.0949], ["Br", "2i", 0.2986, 0.2028, 0.9486], ["Br", "2i", 0.3381, 0.4074, 0.3669]], "relaxed_in": "r²SCAN+rVV10", "starting_structure": "a calculated one from the Alexandria database"}, "values": {"refractive_index_at_long_wavelengths": 3.45, "electronic_permittivity": 12.7, "refractive_index_at_589_nm": 1.76, "refractive_index_at_589_nm_by_polarisation": {"at 22° from b": 1.11, "at 14° from a": 2.01, "at 37° from c": 2.15}, "birefringence_at_long_wavelengths": 2.124, "birefringence_at_589_nm": 1.044, "abbe_number": null, "onset_of_direct_absorption_at_1_per_μm_eV": 0.74, "onset_above_band_gap_eV": 0.06, "onset_of_direct_absorption_at_10_per_μm_eV": 0.75, "direct_absorption_at_589_nm_per_μm": 5.5, "efficiency_of_an_ideal_solar_cell_0.5_μm_thick_by_direct_absorption_percent": 21.3}, "ground_state": {"method": "r²SCAN+rVV10", "program": "The DFT code, and the DFT code for spin–orbit coupling, in r²SCAN's locally collinear form", "energy_above_hull_meV_per_atom": 61, "magnetic_order": "antiferromagnetic"}, "notes_on_the_results": {"notes": ["Every transition is moved up by 0.59 eV, which makes the least direct gap 0.74 eV, as in HSE06. The band gap in HSE06 is 0.67 eV, and without phonons nothing is absorbed between the two.", "The transition across r²SCAN+rVV10's least direct gap is weak: its Kane energy 2|p|²/m is 0.10 eV, as a mean over polarisations. No transition at that point up to 3.0 eV higher has a mean Kane energy of 1 eV. But absorption is strong just above that gap, so the transition across the least direct gap doesn't describe the edge.", "The polarisations' onsets lie close together: their spread, from where one reaches 1 per μm to where all do, is 0.01 eV.", "Up to 8 eV, the mean ε₂, smoothed by 0.1 eV, has peaks of 28 at 0.8 eV, 4.3 at 4.2 eV and 8.1 at 6.2 eV.", "Light of 589 nm lies above the direct gap, so the index there is the real part of a complex one, which we haven't tested and which can change fast with the wavelength. The mean index rises by 0.3702 from 656 to 486 nm, for an Abbe number of 2.1, which doesn't count, since the crystal absorbs at or near those wavelengths.", "The mean indices, the absorption, its onsets and the efficiency are from n and k averaged over the three principal polarisations, whose permittivities are the eigenvalues of the complex tensor. The electronic permittivity is the mean of those eigenvalues in the static limit, and so needn't be the mean index squared. At 589 nm the three polarisations have indices of 1.11, 2.01 and 2.15, and coefficients 4πk/λ of 8.0, 4.8 and 3.8 per μm. Where the polarisations differ much, a real film or powder can be far from their mean, depending on its grains' size and orientation.", "Sunlight (AM1.5G) offers 61.1 mA/cm² above the band gap of 0.67 eV, of which a film 500 nm thick on a mirror, with no reflection at its front, absorbs 58.1 by direct transitions. With only the radiative loss of a perfect absorber with that gap, a film's efficiency would be 21.3%. That is as uncertain as the absorption near the edge.", "The shift exceeds the gap that it corrects, so the strength of the absorption near the edge is uncertain. Where that absorption is strong, the index is uncertain too, even at long wavelengths. In a magnet one shift for all transitions is crude, and those within an ion's own shell, which colour many such crystals, are missing. Local fields would lower the index and the absorption most for light polarised perpendicular to its layers. In our tests on four layered semiconductors, that index less the one within the layers was 0.2 to 0.6 too high, so a large birefringence may be half the real one, and a small one many times too small or of the wrong sign. With Pb, spin–orbit coupling could move the edge, and no value from this spectrum is corrected for that. If p, d or f levels of Pb and Ir form a band edge, spin–orbit coupling mixes them, which can brighten a weak or forbidden transition, though not one that parity forbids.", "The remaining notes are on the crystal's structure and ground state.", "The crystal's relaxation began in space group C2/m with 11 atoms in the primitive cell, and didn't keep that symmetry.", "In a run with spin–orbit coupling, the spin density nearly cancels within each atom and over the cell, but it doesn't vanish. The magnetic orders were compared without the coupling, which can change which is lowest.", "The two runs' gaps are 0.25 eV with the coupling and 0.12 eV without it. The gap with the coupling is given as it stands, so its difference from the ground state's own gap includes the change of PAW data. The spins' common axis was held where it started, and another may be lower in energy.", "With spin–orbit coupling, Ir's spin density can point many ways within each atom, and r²SCAN has no unique form for that. The run with it takes the locally collinear form, which follows the spin's direction at each point. The gap and Ir's spin can depend strongly on that choice, and on the code. The projected form, which is the DFT code's default and takes only the spin along one axis, tends to give narrower gaps, and the multicollinear form wider ones. None is known to be the most accurate."]}, "run_times": {"this_property": ["HSE06 single point with band energies, 3 runs (22 atoms, 12 k-points, spin-polarised): from 87 s (bands at 7 k-points) to 2.2 min (bands at 10 k-points) on 32 vCPUs (Intel Xeon), summing to 5.5 min.", "PBEsol+U single point (22 atoms, 4 k-points, spin-polarised): 14 s on 4 vCPUs (Intel Xeon).", "HSE06 single point (22 atoms, 12 k-points, spin-polarised): 80 s on 32 vCPUs (Intel Xeon).", "r²SCAN+rVV10 single point with independent-particle optics (22 atoms, 144 k-points, 72-point k-mesh for the optics, 234 bands, k·p interpolation between the k-points, spin-polarised): 4.6 min on 16 vCPUs (Intel Xeon).", "r²SCAN+rVV10 single point with independent-particle optics (22 atoms, 144 k-points, 1 k-point for the optics, 39 empty bands, spin-polarised): 5.3 min on 16 vCPUs (Intel Xeon).", "Together these used 6.3 vCPU-hours."]}}